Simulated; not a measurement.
{"formula": "NiCu4Zn15", "space_group": "P4/mmm", "property": "plasma frequency and Fermi velocity", "method": {"name": "r²SCAN", "program": "The DFT code and BoltzTraP2 26.3.1", "known_error": "In our tests on 28 metals, its plasma frequencies missed the measured ones by 13% in the median and were mostly too high, most of all in the magnets Fe and FeSn, at 1.7 and 2.6 times the measured."}, "notes": ["BoltzTraP2 interpolated the bands from 3672 irreducible k-points. The sums over the Fermi surface are at 300 K, without spin–orbit coupling. The plasma frequency is Drude's, unscreened. All electrons are taken to have one mean free path λ, which isn't calculated. Correlations that make electrons heavier are left out."], "structure": {"cell": {"a": 3.735, "c": 18.625}, "sites": [["Ni", "1a", 0, 0, 0], ["Cu", "2g", 0, 0, 0.1984], ["Cu", "2g", 0, 0, 0.3995], ["Zn", "1c", 0.5, 0.5, 0], ["Zn", "2e", 0, 0.5, 0.5], ["Zn", "2h", 0.5, 0.5, 0.1982], ["Zn", "2h", 0.5, 0.5, 0.3994], ["Zn", "4i", 0, 0.5, 0.0973], ["Zn", "4i", 0, 0.5, 0.2987]], "relaxed_in": "r²SCAN", "starting_structure": "a calculated one from the Alexandria database"}, "values": {"plasma_frequency_eV": 7.95, "rms_fermi_velocity_1e5_m_per_s": 12.0, "resistivity_times_mean_free_path_1e-16_ohm_m2": 9.68, "lowest_plasma_frequency_eV": 7.74, "highest_plasma_frequency_eV": 8.06, "resistivity_times_mean_free_path_along_best_axis_1e-16_ohm_m2": 9.39, "resistivity_times_mean_free_path_along_worst_axis_1e-16_ohm_m2": 10.3}, "ground_state": {"method": "r²SCAN", "program": "dft", "energy_above_hull_meV_per_atom": 49, "magnetic_order": "none"}, "notes_on_the_results": {"notes": ["The plasma frequency is 8.06 eV in the ab plane and 7.74 along c, with a root mean square of 7.95. On their own k-mesh, these sums have 0.22 states per eV and atom at the Fermi level.", "The resistivity times λ is 9.39 × 10⁻¹⁶ Ω m² in the ab plane and 10.3 along c, with a harmonic mean of 9.68."]}, "run_times": {"this_property": ["r²SCAN single point with band energies, 15 runs (20 atoms, 256 k-points): from 8 s (bands at 45 k-points) to 87 s (bands at 918 k-points) on 16 vCPUs, summing to 12 min.", "BoltzTraP2, band interpolation and Boltzmann transport, 5 runs (20 atoms, 11 bands): from 11 s (45 irreducible k-points) to 28 s (1,368 irreducible k-points) on 4 vCPUs (AMD EPYC), summing to 85 s.", "BoltzTraP2, band interpolation and Boltzmann transport (20 atoms, 11 bands, 3,672 irreducible k-points): 1.8 min on 32 vCPUs (AMD EPYC).", "Together these used 4.3 vCPU-hours."]}}